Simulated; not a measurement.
{"material": "amorphous SiO₂/largely crystalline HfO₂ with an oxide layer of 50% Al and 50% La", "family": "dipole layers between amorphous silica and largely crystalline hafnia", "design": {"dopant": "Al", "codopant": "La", "share": 50}, "added_cations_1e14_per_cm2": {"Al": 3.63, "La": 3.63}, "method": "Learned potentials made this structure. NEP89 quenched the two films, and PET-MAD relaxed them, and then, with every mass set to 25 u, melted the middle of the stack at 5000 K, held it at 3200 K for 4.5 ps, cooled it to 1400 K in 9 ps and then to 100 K, and relaxed it. r²SCAN at 500 eV (PAW, Γ point, dipole correction) then relaxed it for up to 12 steps, towards 0.12 eV/Å. Atoms tagged 0 stayed where the potentials put them, and those tagged 2 moved as one body. The undoped stacks' and crystalline oxides' values were calculated beforehand in the DFT code, with the same PAW files. A threshold shift is the vacuum step of a blank, which is the same stack with a layer of HfO₂, less this stack's.", "check_against_measurements": "This method missed its check: for six elements, differences between mean shifts were 0.32 V off, where 0.25 was allowed and predicting no change gives 0.44. That supports a large change's direction, and not its size. The other quantities are unchecked. Measured with Al alone, in other stacks: +40 mV for each 10¹⁴/cm² (Suarez-Segovia et al., IEEE Electron Device Letters), and +0.12 V for 0.56 nm of its oxide (Zheng et al., IEEE Transactions on Electron Devices, 2022).", "limits": "There is no silicon channel, gate metal or fixed charge, and the layer was put at the interface by hand. The potentials have no explicit long-range electrostatics. PET-MAD's energies favour large dipoles more than r²SCAN's do, so it probably exaggerates differences between layers. The slab's free faces can set its gap. The melt's height is fixed by an assumed volume for each oxide, which the added thickness mostly repeats.", "note": "This is one small glass. Its step scatters from glass to glass by 0.6 to 1.2 V, depending on the layer, so only the mean of many is a prediction. A state's shares are as the DFT code divides it among the atoms, and another division would give other shares.", "zero_of_the_shifts": "The blank only adds HfO₂ to HfO₂, which should shift nothing, yet its vacuum step lies 0.26 ± 0.05 V from that of the stack with no layer, for an unknown cause. So the zero of these shifts is unsure by about that much, and those from the blank were mostly more negative than the measured ones.", "threshold_shift_of_all_cells_V": {"mean": -0.405, "standard_error": 0.08, "cells": 128, "mean_from_the_stack_with_no_layer": -0.14}, "r2SCAN": {"vacuum_step_hafnia_less_silica_eV": 0.591, "slab_gap_eV": 3.556, "highest_filled_state_shares": {"O": 0.95, "Si": 0.0, "Hf": 0.05, "La": 0.0, "Al": 0.0}, "lowest_empty_state_shares": {"O": 0.69, "Si": 0.29, "Hf": 0.01, "La": 0.01, "Al": 0.0}, "threshold_shift_V": -2.268, "largest_force_left_eV_per_angstrom": 0.081, "dopants": {"Al": {"effective_coordination_number": 3.98, "oxygen_bond_angstrom": 1.756, "share_of_its_oxygens_on_Si": 0.27, "share_of_its_oxygens_on_Hf": 0.67}, "La": {"effective_coordination_number": 4.97, "oxygen_bond_angstrom": 2.413, "share_of_its_oxygens_on_Si": 0.32, "share_of_its_oxygens_on_Hf": 0.73}}, "Si_O_Si_bridges": 41, "oxygens_on_one_Si": 13, "O_O_bonds": 0}, "structure_from_the_learned_potentials": {"cell_angstrom": [10.5, 10.5, 29.0], "elements": "O O O O Si O O Si Si Si O O Si O O O O Si Si O O O O O Si Si O Si O O O O O Si Si Si O Si Si Si Si O O O O O O Si O O O O O O O O O O Si Si Si O O Si O O Si O O O Si O O O Hf O O Hf O O O Hf O O Hf O Hf Hf O O O O Hf Hf Hf O O O Hf Hf O O O O O O O Hf Hf Hf Hf O O Hf Hf O O O O Hf O O Hf Hf O Hf O Hf O O O Hf O O O O O O Hf O O O O O O La La Al O O O La O O O O Al O O Al O La O Al", "tags": "01001011111001110110111010011010100000000111001001101010000100000110111021211212122221222112111221122222221111111222111112112112121212122222121111111111111111111111", "positions_angstrom": [[6.782, 2.084, 7.457], [8.798, 8.794, 10.633], [2.41, 1.189, 8.254], [6.141, 0.869, 5.217], [2.205, 8.076, 10.758], [6.708, 7.78, 6.486], [3.824, 7.966, 10.685], [10.198, 1.286, 11.402], [0.134, 5.695, 9.726], [7.941, 6.656, 16.456], [4.098, 3.376, 9.693], [4.824, 8.987, 5.338], [7.979, 6.825, 6.904], [7.187, 2.536, 13.854], [4.79, 5.761, 10.112], [1.256, 6.889, 10.174], [10.348, 5.186, 8.139], [2.349, 0.605, 9.764], [8.232, 7.494, 9.841], [9.706, 1.882, 7.859], [1.15, 1.077, 10.697], [7.25, 9.62, 12.736], [9.178, 6.211, 10.28], [5.014, 4.557, 7.654], [5.661, 2.733, 13.489], [10.426, 5.354, 6.524], [1.465, 5.712, 6.072], [0.813, 3.947, 12.148], [2.066, 9.383, 9.455], [2.702, 5.34, 8.349], [0.705, 4.431, 10.589], [10.083, 3.88, 5.967], [10.205, 2.691, 12.233], [9.359, 0.531, 8.694], [7.016, 2.098, 5.844], [4.957, 0.007, 5.945], [5.346, 5.989, 5.395], [6.513, 0.741, 8.314], [1.21, 9.049, 7.977], [5.143, 7.518, 6.005], [9.977, 2.309, 6.313], [6.63, 7.456, 10.191], [9.725, 0.11, 12.365], [2.967, 5.797, 13.816], [9.336, 6.486, 6.028], [7.905, 10.429, 8.332], [3.692, 0.886, 10.538], [2.366, 6.455, 7.222], [0.948, 1.643, 5.978], [4.586, 1.98, 14.491], [6.022, 1.334, 9.72], [7.331, 5.355, 7.093], [9.5, 8.282, 13.186], [8.602, 1.874, 5.504], [5.437, 6.931, 12.525], [1.222, 7.476, 7.768], [6.362, 3.542, 5.444], [3.753, 7.246, 6.868], [2.174, 0.802, 6.658], [5.214, 7.079, 10.953], [5.979, 4.816, 6.374], [10.334, 9.829, 8.253], [5.356, 10.391, 7.543], [4.13, 4.898, 8.97], [1.809, 9.721, 6.63], [1.652, 8.682, 12.094], [4.795, 2.106, 10.458], [3.577, 0.885, 5.838], [9.195, 1.17, 10.157], [7.754, 9.587, 18.398], [8.718, 9.294, 12.211], [8.545, 7.534, 8.223], [7.612, 5.571, 21.956], [5.553, 1.616, 20.116], [2.36, 6.69, 22.253], [2.476, 2.204, 15.634], [5.955, 0.301, 16.3], [9.362, 1.439, 22.254], [7.322, 2.12, 18.294], [7.609, 8.097, 21.764], [1.398, 4.705, 15.576], [4.11, 4.106, 23.353], [4.102, 2.85, 21.77], [5.86, 8.063, 23.716], [2.359, 1.441, 22.254], [8.94, 5.463, 16.093], [5.862, 6.689, 22.248], [4.109, 9.356, 23.351], [2.362, 5.256, 23.783], [5.826, 9.324, 19.915], [2.081, 0.008, 16.966], [0.607, 8.097, 21.767], [7.403, 7.98, 19.666], [4.059, 8.252, 19.606], [4.854, 6.335, 14.39], [5.863, 5.255, 23.777], [0.608, 2.847, 21.772], [2.666, 4.176, 18.385], [3.991, 0.855, 16.329], [5.861, 1.439, 22.253], [9.361, 2.812, 23.725], [2.358, 8.063, 23.722], [5.86, 0.003, 23.779], [2.361, 0.005, 23.781], [4.11, 0.324, 21.961], [7.61, 2.847, 21.769], [1.094, 7.566, 14.752], [0.76, 1.152, 15.788], [3.975, 2.824, 19.596], [9.242, 2.021, 17.987], [3.214, 3.767, 14.59], [4.343, 9.718, 17.911], [6.702, 6.644, 15.353], [0.61, 9.352, 23.352], [7.611, 9.351, 23.35], [9.361, 0.002, 23.781], [0.906, 6.333, 17.969], [2.483, 6.786, 20.22], [5.904, 6.76, 20.16], [6.034, 0.368, 18.512], [9.536, 3.964, 18.519], [7.611, 0.322, 21.963], [0.733, 7.532, 19.593], [0.821, 4.377, 17.507], [9.359, 8.06, 23.719], [1.204, 0.414, 18.991], [9.271, 7.01, 20.118], [7.612, 4.105, 23.349], [3.944, 6.975, 18.027], [9.359, 5.254, 23.779], [0.188, 5.119, 13.116], [0.611, 4.104, 23.356], [9.862, 1.006, 19.618], [5.859, 2.814, 23.721], [4.421, 1.902, 17.845], [0.611, 0.32, 21.962], [0.612, 5.569, 21.963], [2.359, 2.814, 23.726], [9.362, 6.688, 22.25], [4.102, 8.099, 21.767], [5.168, 4.373, 18.913], [4.109, 5.573, 21.962], [0.913, 2.113, 17.82], [0.983, 10.282, 14.435], [2.461, 1.519, 20.088], [7.369, 4.42, 19.491], [8.828, 3.961, 14.402], [0.641, 8.81, 13.563], [5.132, 4.275, 13.743], [2.216, 9.162, 19.527], [2.166, 3.425, 12.832], [6.652, 9.18, 14.841], [5.306, 2.428, 11.932], [7.474, 6.604, 18.029], [9.548, 0.357, 16.695], [8.547, 8.177, 16.21], [9.159, 9.322, 17.379], [9.896, 2.741, 15.911], [4.167, 5.048, 16.051], [1.281, 5.925, 14.289], [4.384, 8.183, 15.062], [2.515, 8.167, 16.563], [0.074, 9.008, 18.337], [4.038, 5.227, 17.819]]}, "structure_after_r2SCAN": {"cell_angstrom": [10.5, 10.5, 29.0], "elements": "O O O O Si O O Si Si Si O O Si O O O O Si Si O O O O O Si Si O Si O O O O O Si Si Si O Si Si Si Si O O O O O O Si O O O O O O O O O O Si Si Si O O Si O O Si O O O Si O O O Hf O O Hf O O O Hf O O Hf O Hf Hf O O O O Hf Hf Hf O O O Hf Hf O O O O O O O Hf Hf Hf Hf O O Hf Hf O O O O Hf O O Hf Hf O Hf O Hf O O O Hf O O O O O O Hf O O O O O O La La Al O O O La O O O O Al O O Al O La O Al", "tags": "01001011111001110110111010011010100000000111001001101010000100000110111021211212122221222112111221122222221111111222111112112112121212122222121111111111111111111111", "positions_angstrom": [[6.782, 2.084, 7.457], [8.837, 8.804, 10.564], [2.41, 1.189, 8.254], [6.141, 0.869, 5.217], [2.218, 8.041, 10.734], [6.708, 7.78, 6.486], [3.832, 7.937, 10.638], [10.178, 1.273, 11.382], [0.128, 5.679, 9.721], [7.974, 6.629, 16.276], [4.072, 3.366, 9.662], [4.824, 8.987, 5.338], [7.979, 6.825, 6.904], [7.224, 2.499, 13.734], [4.826, 5.744, 10.093], [1.261, 6.858, 10.155], [10.348, 5.186, 8.139], [2.338, 0.585, 9.758], [8.243, 7.492, 9.834], [9.706, 1.882, 7.859], [1.118, 1.035, 10.658], [7.213, 9.617, 12.58], [9.173, 6.196, 10.275], [5.014, 4.557, 7.654], [5.692, 2.711, 13.418], [10.426, 5.354, 6.524], [1.465, 5.712, 6.072], [0.839, 3.909, 12.055], [2.083, 9.368, 9.427], [2.702, 5.34, 8.349], [0.707, 4.373, 10.492], [10.083, 3.88, 5.967], [10.208, 2.682, 12.184], [9.359, 0.531, 8.694], [7.016, 2.098, 5.844], [4.957, 0.007, 5.945], [5.346, 5.989, 5.395], [6.513, 0.741, 8.314], [1.21, 9.049, 7.977], [5.143, 7.518, 6.005], [9.977, 2.309, 6.313], [6.64, 7.465, 10.143], [9.698, 0.105, 12.335], [2.987, 5.746, 13.654], [9.336, 6.486, 6.028], [7.905, 10.429, 8.332], [3.676, 0.866, 10.531], [2.366, 6.455, 7.222], [0.948, 1.643, 5.978], [4.602, 1.952, 14.38], [5.994, 1.328, 9.696], [7.331, 5.355, 7.093], [9.466, 8.254, 13.091], [8.602, 1.874, 5.504], [5.494, 6.928, 12.477], [1.222, 7.476, 7.768], [6.362, 3.542, 5.444], [3.753, 7.246, 6.868], [2.174, 0.802, 6.658], [5.238, 7.075, 10.923], [5.979, 4.816, 6.374], [10.334, 9.829, 8.253], [5.356, 10.391, 7.543], [4.13, 4.898, 8.97], [1.809, 9.721, 6.63], [1.643, 8.683, 12.031], [4.766, 2.097, 10.428], [3.577, 0.885, 5.838], [9.17, 1.19, 10.14], [7.703, 9.537, 18.204], [8.7, 9.296, 12.144], [8.545, 7.534, 8.223], [7.546, 5.493, 21.738], [5.491, 1.548, 19.912], [2.294, 6.612, 22.035], [2.444, 2.13, 15.438], [5.908, 0.231, 16.12], [9.296, 1.36, 22.036], [7.253, 2.073, 18.1], [7.543, 8.019, 21.546], [1.439, 4.637, 15.405], [4.044, 4.028, 23.135], [4.036, 2.771, 21.552], [5.794, 7.984, 23.498], [2.293, 1.363, 22.036], [9.061, 5.501, 15.943], [5.796, 6.61, 22.03], [4.043, 9.277, 23.133], [2.296, 5.178, 23.565], [5.77, 9.259, 19.712], [2.007, -0.018, 16.819], [0.541, 8.018, 21.549], [7.347, 7.918, 19.459], [4.011, 8.182, 19.416], [4.845, 6.273, 14.328], [5.797, 5.176, 23.558], [0.542, 2.769, 21.554], [2.578, 4.093, 18.19], [3.938, 0.779, 16.172], [5.795, 1.361, 22.035], [9.295, 2.733, 23.506], [2.292, 7.985, 23.504], [5.794, -0.075, 23.561], [2.295, -0.073, 23.562], [4.044, 0.246, 21.743], [7.544, 2.768, 21.551], [1.078, 7.499, 14.623], [0.712, 1.136, 15.633], [3.91, 2.754, 19.406], [9.164, 1.966, 17.811], [3.223, 3.707, 14.463], [4.278, 9.664, 17.714], [6.746, 6.522, 15.171], [0.544, 9.274, 23.134], [7.545, 9.273, 23.132], [9.295, -0.077, 23.563], [0.856, 6.262, 17.769], [2.416, 6.71, 20.003], [5.847, 6.697, 19.936], [5.983, 0.306, 18.327], [9.453, 3.903, 18.336], [7.545, 0.244, 21.744], [0.66, 7.454, 19.386], [0.732, 4.31, 17.305], [9.293, 7.982, 23.501], [1.133, 0.349, 18.817], [9.201, 6.925, 19.906], [7.546, 4.027, 23.131], [3.889, 6.914, 17.831], [9.293, 5.176, 23.56], [0.221, 5.107, 12.976], [0.545, 4.025, 23.138], [9.77, 0.927, 19.426], [5.793, 2.736, 23.503], [4.377, 1.841, 17.655], [0.545, 0.242, 21.743], [0.546, 5.491, 21.745], [2.293, 2.735, 23.508], [9.296, 6.61, 22.032], [4.036, 8.021, 21.549], [5.085, 4.314, 18.742], [4.043, 5.495, 21.744], [0.836, 2.048, 17.646], [0.979, 10.228, 14.322], [2.403, 1.438, 19.88], [7.307, 4.364, 19.317], [8.784, 4.026, 14.252], [0.61, 8.76, 13.49], [5.172, 4.248, 13.64], [2.154, 9.067, 19.274], [2.208, 3.371, 12.662], [6.58, 9.116, 14.69], [5.321, 2.414, 11.868], [7.446, 6.558, 17.816], [9.471, 0.341, 16.482], [8.51, 8.164, 16.004], [9.102, 9.309, 17.182], [9.894, 2.78, 15.75], [4.156, 4.976, 15.915], [1.316, 5.875, 14.16], [4.365, 8.11, 14.952], [2.418, 8.153, 16.471], [0.011, 8.939, 18.114], [3.943, 5.164, 17.675]]}, "run_times": ["melt and quench of 2 cells with the learned potential PET-MAD, 64 runs (164 atoms): 2,289 to 4,539 s each on 4 vCPUs (AMD EPYC, Intel Xeon).", "r²SCAN relaxation, 128 runs (164 atoms): 127 to 995 s each on 16 vCPUs (AMD EPYC, Intel Xeon).", "HSE06 single point, 4 runs (164 atoms): 463 to 758 s each on 16 vCPUs (AMD EPYC)."]}